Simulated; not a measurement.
{"formula": "InGaP2", "space_group": "R3m", "property": "piezoelectric response", "method": {"name": "r²SCAN, from the Berry phases and stresses of strained cells, the Born charges and the vibrations at Γ, at 0 K", "program": "dft", "known_error": "In our tests of r²SCAN on three crystals like wurtzite, d₃₃ was 2 to 20% from the measured one, and a soft crystal's coefficients, or those whose electrons' and atoms' parts largely cancel, can be much further off."}, "notes": ["The coefficients are the independent ones of one domain, in Voigt's notation, with x along a and y in the plane of a and b. e is for a held strain, and d for a free crystal."], "caution": "Some of these results are doubtful; see the notes after them.", "values": {"largest_longitudinal_e_C_per_m2": 0.1, "largest_longitudinal_d_pC_per_N": 1.0, "largest_shear_d_pC_per_N": 1.9, "size_of_hydrostatic_d_pC_per_N": 0.1, "largest_longitudinal_g_mV_m_per_N": 9.2, "largest_thickness_coupling_k2_percent": 0.1, "largest_shear_thickness_coupling_k2_percent": 0.1, "largest_clamped_film_e31f_C_per_m2": 0.11, "largest_harvesting_figure_GPa": 0.1, "e_C_per_m2": {"e15": 0.03, "e22": 0.09, "e31": 0.03, "e33": -0.09}, "d_pC_per_N": {"d15": 0.3, "d22": 1.0, "d31": 0.3, "d33": -0.7}, "elastic_constants_GPa": {"C11": 137, "C12": 45.4, "C13": 39.6, "C33": 157, "C44": 38.0, "C14": -12.1}}, "structure": {"cell": {"a": 4.014, "c": 19.761}, "sites": [["In", "3a", 0, 0, 0], ["Ga", "3a", 0, 0, 0.4997], ["P", "3a", 0, 0, 0.1293], ["P", "3a", 0, 0, 0.6187]], "relaxed_in": "r²SCAN", "starting_structure": "a calculated one from the Materials Project"}, "ground_state": {"method": "r²SCAN", "program": "dft", "energy_above_hull_meV_per_atom": 42, "magnetic_order": "none"}, "notes_on_the_results": {"notes": ["The longitudinal e is largest in size along (x, y, z) = (0.00, 0.97, 0.25), at +0.10 C/m². Of that, +0.90 comes from the electrons with the atoms held, and −0.80 from the atoms' shifts.", "A plate's most nearly longitudinal thickness vibration has a coupling k² of up to 0.1%, with the plate's normal along (x, y, z) = (0.00, 0.98, 0.22). Along it, the static permittivity with the cell held is 12.4, and the stiffness against stretching is 145 GPa. A shear thickness vibration's k² is up to 0.1%, with the normal along a. Its motion is along (x, y, z) = (0.00, 0.81, −0.59), with an e of 0.09 C/m² in size and a stiffness at zero field of 54.7 GPa. The static permittivity along that normal is 12.4.", "In a film that its substrate holds in the plane, the transverse coefficient e₃₁,f, which is the charge on its faces for a stretch in the plane, is up to 0.11 C/m² in size, with the film's normal along (x, y, z) = (0.00, 0.99, 0.15). With that normal, e₃₁,f is −0.11 C/m² for a stretch along (x, y, z) = (1.00, 0.00, 0.00), against −0.05 for one across that. Of the −0.11, −0.70 comes from the electrons with the atoms held, and +0.59 from the atoms' shifts, to which the vibration at 328 cm⁻¹ (82% P and 18% In, by kinetic energy) gives +0.33. The harvesting figure e₃₁,f²/ε is up to 0.1 GPa, with the normal along (x, y, z) = (0.00, 0.99, 0.16), where the film's relative permittivity is 12.4.", "In size, the largest longitudinal d is 1.0 pC/N, along (x, y, z) = (0.00, 0.98, 0.18). The largest voltage coefficient g of a plate with electrodes on its faces, which is d over the free crystal's permittivity, both along its normal, is 9.2 mV m/N, along (x, y, z) = (0.00, 0.98, 0.18). The largest shear coefficient of any cut is 1.9 pC/N in size, with the field along a, and the shear in a plane that contains the field. The hydrostatic coefficient, which is the polarisation that an equal pressure on all sides gives, is 0.1 pC/N in size. For a field along the polar axis, in whichever sense gives the larger result, the least of the three principal strain coefficients is −0.3 pC/N. That is no further from zero than its error of 0.8 pC/N, so its sign isn't settled.", "The electrons' and the atoms' parts largely cancel, so e and the figures that follow from it are rough.", "The remaining notes are on the crystal's structure and ground state.", "Another structure of this formula, one from Alexandria in space group I-42d, lies 30 meV per atom below the crystal.", "At its size, the gap in r²SCAN is typically 20 to 40% too narrow, by our tests, and can be under half the real one."]}, "run_times": {"this_property": ["r²SCAN DFPT Γ-point phonons, permittivity and Born charges with their ground state (4 atoms, 256 k-points, 864-point k-mesh for the density and further k-points of its own for the field's response): 25 s on 16 vCPUs (AMD EPYC).", "r²SCAN single point with Berry-phase polarisation, 5 runs (4 atoms, 8×8×8 k-mesh): 14 to 30 s each on 4 vCPUs (AMD EPYC), summing to 2.0 min.", "Together these used 15 vCPU-minutes."]}}